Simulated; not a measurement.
{"formula": "AuSc6O12", "space_group": "R-3", "property": "relaxed structure and formation energy", "method": {"name": "r²SCAN", "program": "our DFT code", "known_error": "On oxides and halides in our tests, it missed measured formation enthalpies by 0.07 eV per atom and volumes by 1% on average. Its competing phases and elements may have used any of our builds. Put on one zero, their energies agreed within 0.13 meV per atom in nine of ten, but about one magnetic run in fifty ended in another state."}, "notes": ["A learned potential took the relaxation's first steps, and DFT finished it. No distortion of lower symmetry was looked for, except any that an order of spins or orbitals brings, so the crystal may be unstable against one.", "The values with spin–orbit coupling rest on a further run, with no atom moved and the spins started along c. All the others leave it out. In our tests on six compounds, our DFT code and VASP differed by 0.01 eV per atom on average in the coupling's effect on the formation energy.", "The hull is built from a list of measured and predicted phases of these elements, in the same method. Most of those were relaxed by a learned potential and then loosely by DFT, which in a few left the potential's cell as it was.", "In our tests the cohesive energies of 22 transition metals missed by 0.4 eV per atom on average, and a compound carries its elements' errors in proportion.", "The states at the Fermi level are averaged over about 0.1 eV.", "A label such as O1 counts that element's sites, in the structure's order.", "The formation energy is relative to fcc Au, hcp Sc (ferromagnetic in r²SCAN, unlike the real metal; the moments lower that metal by about 40 meV per Sc atom) and O₂ molecules.", "Our list of phases has no other structure of this formula, so none was compared.", "Without a U, r²SCAN can turn an insulating oxide or halide with moments into a metal.", "r²SCAN can give a metal moments that are too large, or that the real one lacks, and can choose the wrong order."], "structure": {"cell": {"a": 9.257, "c": 8.688}, "sites": [["Au", "3a", 0, 0, 0], ["Sc", "18f", 0.0434, 0.2557, 0.6466], ["O", "18f", 0.0317, 0.2176, 0.3966], ["O", "18f", 0.0406, 0.2046, 0.8884]], "relaxed_in": "r²SCAN", "before_relaxation": {"source": "a calculated one from the Alexandria database", "space_group": "R-3", "cell": {"a": 9.35, "c": 8.778}, "sites": [["Au", "3a", 0, 0, 0], ["Sc", "18f", 0.0425, 0.2546, 0.6455], ["O", "18f", 0.0314, 0.2175, 0.3966], ["O", "18f", 0.04, 0.2065, 0.8879]]}}, "values": {"formation_energy_eV_per_atom": -2.978, "energy_above_hull_meV_per_atom": 91, "cohesive_energy_eV_per_atom": 6.22, "band_gap_eV": 0.0, "states_at_fermi_level_per_eV_per_atom": 0.38, "unenhanced_sommerfeld_coefficient_mJ_per_K2_per_mol_of_atoms": 0.9, "density_g_per_cm3": 5.09, "volume_Å3_per_atom": 11.31, "magnetic_order": "ferromagnetic", "kind_of_order_is_decided_in_this_method": true, "net_moment_μB_per_formula_unit": 1.0, "formation_energy_with_spin_orbit_eV_per_atom": -2.99, "band_gap_with_spin_orbit_eV": 0.0, "states_at_fermi_level_with_spin_orbit_per_eV_per_atom": 0.4, "dimensions_of_bonding": 3, "is_polar": false, "nearest_neighbours_Å": {"Au–O": 1.99, "Sc–O": 2.05}, "neighbours": {"Au": "6 O at 1.99 Å [AuO₆ octahedron, angles 82 to 98°]", "Sc": "7 O at 2.05 to 2.42 Å", "O1": "4 Sc at 2.05 to 2.19 Å", "O2": "1 Au at 1.99 Å and 3 Sc (1 at 2.15, 1 at 2.16 and 1 at 2.42 Å)"}, "shortest_distances_of_other_pairs_Å": {"Sc–Sc": 3.36, "Au–Sc": 3.39}, "lowest_mixture_of_other_formulas": [{"formula": "Sc2O3", "space_group": "Ia-3", "share_of_atoms": 0.746, "formation_energy_eV_per_atom": -3.857, "structure_is_from": "the Materials Project"}, {"formula": "Au3ScO6", "space_group": "C2/m", "share_of_atoms": 0.175, "formation_energy_eV_per_atom": -1.09, "structure_is_by_analogy": true}, {"formula": "O2", "space_group": "C2/m", "share_of_atoms": 0.079, "formation_energy_eV_per_atom": -0.028, "structure_is_from": "the Materials Project"}], "energy_above_that_mixture_meV_per_atom": 91}, "notes_on_the_results": {"notes": ["Through its 6 O, Au shares edges with 6 Sc, and corners with 6 Sc. Through its 7 O, Sc shares edges with 1 Au and 8 Sc, and corners with 1 Au and 2 Sc.", "Its Fermi level lies about 0.2 eV below a gap of about 2.2 eV, with 1 hole between them for every 19 atoms."]}, "run_times": {"relaxation_and_ground_state": ["The learned potential PET-MAD, first guess at the structure, which DFT may not use (19 atoms): 15 s on 4 vCPUs (AMD EPYC).", "Our DFT code, r²SCAN single point, 2 runs (19 atoms): 8 s (100 k-points, light settings) and 16 s (54 k-points, spin-polarised) on 4 vCPUs.", "Our DFT code, r²SCAN single point, 9 runs: from 5 s (19 atoms, 100 k-points, spin-polarised, light settings) to 22 s (19 atoms, 8×8×8 k-mesh, spin-polarised) on 16 vCPUs, summing to 1.7 min.", "Our DFT code, r²SCAN relaxation, 2 runs (19 atoms, 6 steps): 12 s (176 k-points) and 13 s (160 k-points, spin-polarised) on 16 vCPUs.", "Our DFT code, r²SCAN single point with band energies, 2 runs (19 atoms, 8×8×8 k-mesh, spin-polarised): 33 s (bands at 202 k-points) and 40 s (bands at 10 k-points) on 16 vCPUs.", "Our DFT code, r²SCAN single point with density of states (19 atoms, 100 k-points, 800-point k-mesh for the density of states, spin-polarised): 22 s on 16 vCPUs (Intel Xeon).", "Our DFT code, r²SCAN+SOC single point with density of states (19 atoms, 100 k-points, 800-point k-mesh for the density of states): 50 s on 16 vCPUs (AMD EPYC).", "Together these used 75 vCPU-minutes."]}}